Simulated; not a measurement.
{"formula": "Ge2SeS", "space_group": "P2_1/m", "property": "point defect", "of": {"defect": "Se on S's site"}, "method": {"name": "HSE06 supercell at one k-point, with the atoms held where r²SCAN+rVV10 left them after a search in PBEsol, and corrected for its size", "program": "VASP 6.6.1, with our DFT code for the band gap and the permittivities, and pydefect 0.10.1 for the correction", "known_error": "This sort of defect wasn't checked systematically, but donors' levels deeper than 0.1 eV were 0.3 eV from measured ones on average, and anion vacancies' 0.5 eV."}, "notes": ["Charges from +2 to −2 were calculated, in a supercell of 48 atoms whose images lie 9.7 Å apart. There, at one mean-value k-point, away from Γ, VASP relaxed 13 defect structures with PBEsol, and then, with r²SCAN+rVV10, the best at each charge that the defect held. A relaxation stops, often at its first step in the second functional, once it is predicted to gain under 4 meV more in the first or 8 meV in the second, and that gain is counted. One that runs out of steps may have up to 50 meV left. The size correction (after Kumagai and Oba) uses a static permittivity of 17 to 22 by axis.", "VASP then ran HSE06 on one of the defect's structures and on the perfect cell, with the atoms held. Those are the states that were stable in r²SCAN or might become so, and the hybrid hasn't tested any other charge. The valence-band top is the perfect cell's highest level, moved by r²SCAN's step from its k-point to the true top, and the gap of 1.5 eV is HSE06's by our DFT code.", "An electron that might trap itself beside it wasn't sought. Only the nearest neighbours are listed, so longer bonds may be left out.", "The remaining notes are on the crystal's structure and ground state.", "The gap in r²SCAN+rVV10 is typically 20 to 30% too narrow, by our tests."], "structure": {"cell": {"a": 4.499, "b": 3.708, "c": 10.725, "beta": 90.54}, "sites": [["Ge", "2e", 0.1103, 0.25, 0.3669], ["Ge", "2e", 0.3631, 0.25, 0.8847], ["Se", "2e", 0.5082, 0.25, 0.6536], ["S", "2e", 0.9856, 0.25, 0.1462]], "relaxed_in": "r²SCAN+rVV10", "starting_structure": "an ordered model of a disordered alloy, made by putting other elements into a structure from the Materials Project or the Crystallography Open Database and relaxing it with the learned potential PET-OMat"}, "values": {"host_band_gap_eV": 1.54, "stable_charges": [0], "transition_levels": []}, "ground_state": {"method": "r²SCAN+rVV10", "program": "our DFT code", "energy_above_hull_meV_per_atom": 30, "magnetic_order": "none"}, "repeats": [{"of": "the study of a defect in HSE06", "report": ["Our DFT code repeated one HSE06 run for each charge that counts, on the structure that was picked from VASP's runs, with its own PAW files. Counting from the valence-band top, it has no level in the gap. VASP's values are in brackets. The gap, the step from the supercell's k-point to the true valence-band top and the permittivity weren't repeated. Our DFT code's orbitals weren't examined, so VASP's runs decide which states count.", "VASP finds no donor level, and the states that our DFT code repeated give none. VASP finds no acceptor level, and the states that our DFT code repeated give none."], "run_times": {"this_calculation": ["Our DFT code, HSE06 single point, 2 runs (48 atoms, 1 k-point): 49 to 50 s each on 16 vCPUs (AMD EPYC).", "Our DFT code, r²SCAN+rVV10 single point with band energies (8 atoms, 120 k-points, bands at 26 k-points): 14 s on 4 vCPUs (AMD EPYC).", "Together these used 27 vCPU-minutes."]}}], "notes_on_the_results": {"notes": ["The defect is neutral at every Fermi level, with no level found in the gap. No positive state was found to be stable in the gap. No negative state was found to be stable in the gap.", "Counting from the valence-band top, the study from r²SCAN+rVV10's energies, in the same gap, has no level in the gap.", "At a charge of 0, it has 3 Ge at 2.54 to 2.57 Å, where S had 3 Ge at 2.44 Å."]}, "run_times": {"this_property": ["Our DFT code, r²SCAN single point, 2 runs (8 atoms): 7 s (60 k-points) and 12 s (200 k-points) on 4 vCPUs (AMD EPYC).", "Our DFT code, r²SCAN single point with band energies, 3 runs (8 atoms): from 6 s (60 k-points, bands at 24 k-points) to 16 s (60 k-points, bands at 110 k-points) on 4 vCPUs (AMD EPYC), summing to 33 s.", "Our DFT code, HSE06 single point with band energies (8 atoms, 96 k-points, bands at 4 k-points): 1.8 min on 16 vCPUs (AMD EPYC).", "Our DFT code, r²SCAN DFPT Γ-point phonons, permittivity and Born charges with their ground state (8 atoms, 120 k-points, 360-point k-mesh for the density and further k-points of its own for the field's response): 2.0 min on 16 vCPUs (AMD EPYC).", "pydefect, finite-size charge corrections, 12 runs: 2 to 3 s each on 4 vCPUs, summing to 27 s.", "Its runs, timed or not, include those on the perfect crystal, and the semilocal search for the defect's structures."]}}